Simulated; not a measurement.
{"formula": "YCuZn6", "space_group": "R-3m", "property": "plasma frequency and Fermi velocity", "method": {"name": "r²SCAN", "program": "The DFT code and BoltzTraP2 26.3.1", "known_error": "In our tests on 28 metals, its plasma frequencies missed the measured ones by 13% in the median and were mostly too high, most of all in the magnets Fe and FeSn, at 1.7 and 2.6 times the measured."}, "notes": ["BoltzTraP2 interpolated the bands from 198 irreducible k-points. The sums over the Fermi surface are at 300 K, without spin–orbit coupling. The plasma frequency is Drude's, unscreened. All electrons are taken to have one mean free path λ, which isn't calculated. Correlations that make electrons heavier are left out."], "structure": {"cell": {"a": 4.192, "c": 25.229}, "sites": [["Y", "3a", 0, 0, 0], ["Cu", "3b", 0, 0, 0.5], ["Zn", "6c", 0, 0, 0.1338], ["Zn", "6c", 0, 0, 0.2444], ["Zn", "6c", 0, 0, 0.4029]], "relaxed_in": "r²SCAN", "starting_structure": "a calculated one from the Alexandria database"}, "values": {"plasma_frequency_eV": 5.41, "rms_fermi_velocity_1e5_m_per_s": 7.83, "resistivity_times_mean_free_path_1e-16_ohm_m2": 14.0, "lowest_plasma_frequency_eV": 3.69, "highest_plasma_frequency_eV": 6.09, "resistivity_times_mean_free_path_along_best_axis_1e-16_ohm_m2": 11.6, "resistivity_times_mean_free_path_along_worst_axis_1e-16_ohm_m2": 24.1}, "ground_state": {"method": "r²SCAN", "program": "dft", "energy_above_hull_meV_per_atom": 115, "magnetic_order": "none"}, "notes_on_the_results": {"notes": ["The plasma frequency is 6.09 eV in the ab plane and 3.69 along c, with a root mean square of 5.41. On their own k-mesh, these sums have 0.29 states per eV and atom at the Fermi level.", "The resistivity times λ is 11.6 × 10⁻¹⁶ Ω m² in the ab plane and 24.1 along c, with a harmonic mean of 14.0."]}, "run_times": {"this_property": ["r²SCAN single point with band energies (8 atoms, 432 k-points, bands at 80 k-points): 9 s on 4 vCPUs (AMD EPYC).", "r²SCAN single point with band energies, 2 runs (8 atoms, 432 k-points): 9 s (bands at 198 k-points) and 12 s (bands at 320 k-points) on 16 vCPUs.", "BoltzTraP2, band interpolation and Boltzmann transport, 2 runs (8 atoms, 7 bands): 13 s (80 irreducible k-points) and 16 s (198 irreducible k-points) on 4 vCPUs (AMD EPYC).", "Together these used 8.1 vCPU-minutes."]}}